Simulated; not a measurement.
{"step": "Ni(CH2CHCH2)(Cp)* → Ni(CH2CHCH)(Cp)* + H*", "covered_by": "Ni*, 9 in the cell, or 7.8 a nm²", "abbreviations": {"Cp": "cyclopentadienyl, C5H5"}, "face": "NiSi(111)", "about": "Part of a network of reactions for the thermal atomic layer deposition of NiSi on itself. The slab was cut from the crystal at rev-vdW-DF2's lattice (a = 5.156, b = 3.364, c = 5.600 Å), and is 8.2 Å thick, with its lowest 57% of atoms held and Ni and Si outermost. In rev-vdW-DF2 it had the lowest surface energy, by only 1 to 3%, of 39 endings of 9 low-index faces that aren't polar, each in its smallest cell, at chemical potentials midway between those of the film's equilibria with its two neighbouring solids. In rev-vdW-DF2's tests of this slab with Cl, CO and an adatom, a finer k-mesh than the energies' moved an energy of adsorption by up to 0.01 eV (0.8%), a wider cell (where the site was the same) by 0.009 eV (0.7%), and more held layers by 0.03 eV (2.3%), where the percentages are of those energies' mean size.", "method": "Plane-wave PAW DFT in our DFT code. rev-vdW-DF2 made the structures and vibrations, from starts that learned potentials proposed, and r²SCAN+rVV10, optB88-vdW and RPBE are single points on those structures. optB88-vdW is close kin to rev-vdW-DF2, so their agreement shows little. RPBE has no dispersion, so it binds large fragments too weakly, to the slab and to each other. A star marks what is adsorbed. Energies are electronic, with no zero-point energy unless they say so. PET-MAD ran with D3 dispersion. The slab is Ni42Si48, with its lowest 51 atoms held, in a cell of 1.16 nm² by 25 Å, with a dipole correction. Its k-mesh is 2×2 shifted for structures and 3×3 shifted for energies, which are extrapolated from a Gaussian smearing of 0.2 eV. Each energy had a search for lower electronic states. rev-vdW-DF2's also tested for a magnet, and the other methods have spin only where it found one. But r²SCAN+rVV10, which favours magnets, was tried with spin on this layer in any case. In a bond or a structure the slab's atoms are marked (s) and the layer's (l), and z is from the slab's highest atom under the layer alone. Atoms count as bonded within 1.22 times the sum of their covalent radii plus 0.1 Å, and hollows of different stacking aren't told apart. Wavenumbers are with the slab held still, so by the reduced mass the stretch of a bond to one of its atoms is too low, by up to about half where that atom is much the lighter. The layer is held still too, so the stretch of a heavy atom's bond to one of its light atoms can be several times too low. The layer serves as the surface. Its atoms stay near their places in the lowest arrangement found in which all touch the slab, and none of the slab's moves by over about 1.8 Å. Each energy is taken against that layer alone. Whatever the equation names is added to the whole layer. Whether such a layer would form, or last at a process's temperature, isn't tested here. Each reactant and product is at its lowest found, in a cell of its own with the whole layer.", "the_layer_alone_in_rev-vdW-DF2": {"copies_by_their_bonds": {"Ni to 1 Ni and 3 Si": 6, "Ni to 2 Ni and 3 Si": 3}, "contacts_of_bonding_length_between_copies": {"Ni–Ni": 9}}, "search": "The learned potential PET-MAD began 18 scans and 40 guesses with the bonds half made, and refined the lowest. Another search began from a low pose of Ni(CH2CHCH2)(Cp)* that DFT had relaxed, and DFT also tried pulling that apart. DFT tried only the lowest few paths, and a lower one may exist. Moves between sites are taken to be faster than the step.", "known_errors": ["Against 15 barriers of small molecules on Ru, Rh, Ir and NiAl, derived from measurements (three are those of functionals that match molecular beams, one of them RPBE), the mean absolute error was 0.41 eV (46% of the mean size) in rev-vdW-DF2, 0.50 (55%) in r²SCAN+rVV10, 0.35 (39%) in optB88-vdW and 0.16 (18%) in RPBE. On average rev-vdW-DF2 put the 7 from the gas 0.56 eV (77%) too low, the 5 splittings on the surface 0.29 eV (31%) too low and the 3 recombinations 0.28 eV (22%) too high. In rev-vdW-DF2, 29 differences between them of over 0.2 eV (0.87 on average) were 58% off, and 86% had the right sign. So rev-vdW-DF2 missed our pass mark (0.2 eV and 25%, with differences under 50% off and 85% right in sign). RPBE met it. Trends between faces are barely tested. No measured case had a halogen, a precursor or a large ligand, or was on Mo or a silicide.", "In all 26 whole reactions that were checked against tabulated enthalpies (of metal halides, carbonyls and RuO₄), all four methods put the way from the gaseous precursor to the film too far uphill, by a mean 1.6 to 1.9 eV a molecule (47% to 57% of the mean size). Their spread doesn't show this error, and how it's shared among the steps is unknown.", "That check is of clean faces. Among spectators only two values were checked, water's binding among O on Ru and CO's barrier to burning among O on Rh (with 0.44 of a layer, against the measured 0.5), and the mean absolute error was 0.18 eV (20% of the mean size) in rev-vdW-DF2, 0.33 (37%) in r²SCAN+rVV10, 0.18 (21%) in optB88-vdW and 0.27 (30%) in RPBE. These are too few for a pass.", "A lower arrangement may exist. A fragment that is no step's reactant has seldom had such a start.", "Of 161 random states and tops on covered faces, a search twice as long from another seed found one lower by over 0.1 eV for 29 (18%), by 1.12 eV at most, and only a higher one for 25. It found one for 1 of the 2 that had none.", "In 14 random cases with no spin in the narrower cells, VASP's r²SCAN+rVV10 gave the saddles' heights over their two ends within 0.008 eV of this program's on average (1.0% of their mean size), and 0.04 eV at worst."], "outcome": "The top is a saddle that was converged on DFT's forces, with a negative curvature along its mode. DFT relaxations from its two sides gave the structures before and after it. Those could stop at 0.05 eV/Å, so either may be a shelf and no true minimum.", "top_above_the_reactants_eV": {"covered": {"r²SCAN+rVV10": 1.1, "optB88-vdW": 0.91, "RPBE": 0.8}, "clean": {"rev-vdW-DF2": 1.24, "r²SCAN+rVV10": 1.25, "optB88-vdW": 1.41, "RPBE": 1.43}}, "top_above_the_free_molecule_eV": {"covered": {"r²SCAN+rVV10": -3.18, "optB88-vdW": -2.63, "RPBE": -0.73, "signs": "agree"}, "clean": {"rev-vdW-DF2": -0.68, "r²SCAN+rVV10": -0.9, "optB88-vdW": -0.63, "RPBE": 0.86}}, "rise_of_the_top_from_the_clean_face_eV": {"r²SCAN+rVV10": -2.28, "optB88-vdW": -2.0, "RPBE": -1.59, "signs": "agree"}, "rates": {"about": "By transition-state theory, at kT/h over the highest in free energy of the top and the two sides, with no tunnelling, diffusion or count of equivalent paths. Where two fragments meet, a constant is per site, and is to be multiplied by both coverages. The adsorbate's atoms vibrate harmonically on a rigid slab, with imaginary modes and those under 50 cm⁻¹ raised to that, which understates the entropy of what is loosely bound. They leave out the layer's own vibrations and the entropy of its arrangements. The products apart have no energy here, so no rise to them is counted.", "°C": [200, 300, 400], "forward": {"rev-vdW-DF2_zero_point_change_to_the_top_eV": -0.08, "rev-vdW-DF2_prefactor_over_the_top_at_300_°C_per_s": "8.0e+12", "log10_rate_constant_per_s": {"rev-vdW-DF2": [3.7, 5.3, 6.5], "r²SCAN+rVV10": [2.0, 3.9, 5.3], "optB88-vdW": [4.1, 5.6, 6.8], "RPBE": [5.3, 6.6, 7.6], "range": [3.3, 2.7, 2.3], "range_without_RPBE": [2.1, 1.7, 1.5]}}, "from_the_gas": {"about": "Of an ideal gas that is trapped at every collision, and then either leaves or takes this step, on 15 sites a nm².", "collisions_per_site_and_s_at_10_Pa": [6300.0, 5700.0, 5300.0], "log10_chance_per_collision": {"rev-vdW-DF2": [0.0, 0.0, 0.0], "r²SCAN+rVV10": [0.0, 0.0, 0.0], "optB88-vdW": [0.0, 0.0, 0.0], "RPBE": [0.0, 0.0, 0.0], "range": [0.0, 0.0, 0.0], "range_without_RPBE": [0.0, 0.0, 0.0]}}}, "in_rev-vdW-DF2": {"apart": {"Ni(CH2CHCH2)(Cp)*": "Ni to 3 Ni and 2 Si; C to 1 Ni (×5); C to 2 Ni", "H*": "H to 2 Ni"}, "along_the_path": {"before": {"eV_against_the_top_on_the_structures_mesh": -0.56, "parting_C7–H9_Å": 1.14, "bonded": "Ni to 2 Ni and 1 Si; C to 1 Ni (×5); C to 2 Ni"}, "top": {"eV_against_the_top_on_the_structures_mesh": 0.0, "parting_C7–H9_Å": 1.7, "bonded": "Ni to 3 Ni and 1 Si; C to 1 Ni (×5); C to 2 Ni; H to 1 Ni"}, "after": {"eV_against_the_top_on_the_structures_mesh": -0.39, "parting_C7–H9_Å": 2.63, "bonded": "Ni to 3 Ni and 1 Si; C to 1 Ni (×5); C to 2 Ni; H to 2 Ni"}}, "at_the_top": {"bonds_to_the_slab_Å": {"Ni1–Si(s)": [2.37], "Ni1–Ni(s)": [2.49, 2.77], "Ni1–Ni(l)": [2.65], "C5–Ni(l)": [2.23], "C7–Ni(l)": [1.9, 2.0], "H9–Ni(l)": [1.54], "C10–Ni(l)": [2.06], "C12–Ni(l)": [2.07], "C16–Ni(l)": [2.21], "C18–Ni(l)": [2.1]}, "own_bonds_Å": {"Ni1–C2": 2.06, "C2–C5": 1.43, "C5–C7": 1.41, "C10–C12": 1.43, "Ni1–C14": 2.04, "C12–C14": 1.47, "C14–C16": 1.46, "C10–C18": 1.47, "C16–C18": 1.42}, "bader_charge_e": -0.52, "bader_charges_e": {"Ni1": 0.27, "C2": -0.15, "C5": -0.08, "C7": -0.27, "C10": -0.12, "C12": -0.12, "C14": -0.12, "C16": -0.12, "C18": -0.13}, "work_function_eV": {"the_layer_alone": 4.85, "with_it": 4.17}, "wavenumbers_cm-1": "908i 45 65 95 125 156 159 169 224 241 270 304 315 346 391 495 537 569 595 608 696 710 730 741 773 781 786 841 848 882 915 937 982 1000 1001 1034 1045 1072 1188 1225 1230 1274 1304 1353 1376 1382 1431 1726 2936 2997 3015 3048 3059 3065 3101 3116 3124"}}, "notes": ["Ni(CH2CHCH2)(Cp)* is bound differently on the clean face (Ni to 1 Si; C to 1 Si), so the two faces' values are of unlike states.", "The two faces' tops are bound in unlike ways, so their difference includes a change of path."], "doubts": ["Some of these results are doubtful; see the notes after them."], "notes_on_the_results": {"doubts": ["In rev-vdW-DF2 2 of 7 starts of Ni(CH2CHCH2)(Cp)* didn't stay as they were. The lowest of those became Ni(Cp)* + CH2CHCH2*, 0.56 eV below the given state, which may be short-lived."]}, "run_times": ["a search for a fragment's layers with the learned potential PET-MAD (117 atoms): 2,787 s on 16 vCPUs (AMD EPYC).", "anneals by molecular dynamics, and relaxations with a learned potential, and not DFT (99 atoms): 106 s on one shared H100.", "relaxations with a learned potential, and not DFT (99 atoms): 1 s on one shared H100.", "rev-vdW-DF2 relaxation of a slab in our DFT code, 4 runs (99 atoms): 80 to 168 s each on 16 vCPUs (AMD EPYC).", "rev-vdW-DF2 single point on a slab in our DFT code, with a search for lower electronic states, 3 runs (99 to 118 atoms): 52 to 412 s each on 16 vCPUs (AMD EPYC, Intel Xeon).", "a search for a fragment's poses with the learned potential PET-MAD (118 atoms): 1,524 s on 16 vCPUs (Intel Xeon).", "a search for a step's saddles with the learned potential PET-MAD, 2 runs (118 atoms): 1,071 to 1,800 s each on 16 vCPUs (AMD EPYC, Intel Xeon).", "rev-vdW-DF2 search for a saddle and its ends in our DFT code, with the learned potential PET-MAD choosing the steps, 3 runs (118 atoms): 925 to 1,633 s each on 16 vCPUs (AMD EPYC, Intel Xeon).", "r²SCAN+rVV10 single point on a slab in our DFT code, with a search for lower electronic states, 3 runs (99 to 118 atoms): 136 to 349 s each on 16 vCPUs (AMD EPYC).", "optB88-vdW single point on a slab in our DFT code, with a search for lower electronic states, 2 runs (99 to 118 atoms): 61 to 85 s each on 16 vCPUs (AMD EPYC).", "RPBE single point on a slab in our DFT code, with a search for lower electronic states, 2 runs (99 to 118 atoms): 63 to 71 s each on 16 vCPUs (AMD EPYC, Intel Xeon).", "r²SCAN+rVV10 single point on a slab in our DFT code, with a search for lower electronic states (118 atoms): 419 s on 32 vCPUs (Intel Xeon).", "rev-vdW-DF2 force constants of an adsorbate by finite differences in our DFT code, 4 runs (118 atoms): 1,038 to 1,189 s each on 16 vCPUs (Intel Xeon)."]}